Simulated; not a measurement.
{"material": "TiOs on 4H-SiC(0001)", "family": "contacts to silicon carbide", "design": {"semiconductor": "4H-SiC", "face": "(0001)", "contact": "TiOs"}, "name": "TiOs on 4H-SiC(0001)", "semiconductor": "4H-SiC", "semiconductor_face": "(0001)", "contact": "TiOs", "contact_structure": "relaxed from COD 1537945", "contact_space_group": "Pm-3m", "spin": "none, so any magnetic order is left out", "terminating_element": null, "segregated_element": null, "method": "Periodic cells of alternating semiconductor and contact, each with two interfaces and its own orientation of the contact, which takes the strain. The learned potential PET-MAD chose each cell's endings and arrangement. Our DFT code then relaxed all but the semiconductor's middle in r²SCAN (PAW, 480 eV). A barrier joins r²SCAN's Fermi level to the bulk's HSE06 band edges through the electrostatic potential in that middle, with spin–orbit coupling in the valence edge. It is the named face's, and the interface energy is the mean of that face's and the opposite one's. The interface energy is against the bulk semiconductor and the strained contact, whose strain energy is the learned potential's, at the chemical potentials given, and against the pure element for any added atoms. A relaxation has settled once its forces are under 0.12 eV/Å and the next step promises under 0.03 eV, or once they are under 0.35 eV/Å and two steps have gained under 0.03 eV.", "check_against_measurements": {"summary": "This method failed its comparison with measurements on such contacts. Against 8 published barriers of cleanly laid or reacted contacts on bare 6H-SiC, it was 0.39 eV off (root mean square), and 0.18 eV too high on average. Seven more, on oxygen-covered 3C-SiC, were 0.71 eV too low. Over all 15, the difference between two contacts was 0.51 eV off, which is worse than the 0.41 eV of predicting none, and had the right sign in only 12 of 23 pairs that differ by 0.2 eV or more. Most compounds, and interface energies, are unchecked. The calculated gaps are 0.11 to 0.14 eV under the measured ones in Hara's thesis (Kyoto University). So these values are this method's, and aren't known to be a real contact's.", "properties": {}}, "notes": ["with one cell, the barrier is that of the arrangement found, and another search could give a different one", "on this polar face the barrier is rough, as the potential's slope in the semiconductor's middle is followed in a straight line to the face", "every interface is clean and at 0 K; the search lets the outer 3 to 4 Å of each crystal mix, which for a reactive metal can take up most or all of the contact, as that may be only 11 Å thick", "the search is short and can miss the lowest arrangement, and the barriers have no image lowering or band bending", "the k-mesh is shifted to leave out the zone's centre, so states at a band's very edge aren't sampled; a negative barrier means that the Fermi level lies in the band, and its size is rough", "VASP supplied the band edges' small steps from the k-mesh to the true extrema, and the spin–orbit shift", "the search could add or remove outer atoms, so the element that meets the contact needn't be the one that usually ends this face"], "electron_barrier_eV": 1.07, "hole_barrier_eV": 2.07, "hse06_band_gap_eV": 3.14, "interface_energy_J_per_m2": 2.36, "values_are": "means over the cells", "cells_without_a_result": 0, "barrier_standard_error_eV": 0.27, "barrier_standard_error_is": "from the 0.27 eV by which such a contact's cells usually scatter", "chemical_potentials_against_the_elements_eV": {"Si": -0.36, "C": -0.36, "Ti": -0.81, "Os": -0.81}, "cells": [{"contact_face": "(111)", "contact_strains_percent": [5.9, 5.9], "area_angstrom2": 73.7, "formula": "C81Os29Si86Ti33", "electron_barrier_eV": 1.07, "hole_barrier_eV": 2.07, "interface_energy_J_per_m2": 2.36, "rough_electron_barrier_at_the_opposite_face_eV": 1.14, "k_mesh": [4, 4, 1], "largest_force_eV_per_angstrom": 0.072, "relaxation_settled": true, "thickest_mixed_layer_angstrom": 0.9, "contact_atoms": 62, "contact_atoms_over_3.6_angstrom_from_the_semiconductors": 39, "structure_from_the_learned_potential": {"lattice_angstrom": [[9.227, 0.0, 0.0], [-4.614, 7.991, 0.0], [5.414, -2.222, 37.313]], "species": ["Os", "Os", "Os", "Os", "Ti", "Ti", "Ti", "Ti", "Os", "Os", "Os", "Os", "Ti", "Ti", "Ti", "Si", "Si", "Ti", "Si", "Si", "Si", "Ti", "C", "C", "C", "C", "C", "C", "C", "C", "C", "Si", "Si", "Si", "Si", "Si", "Si", "Si", "Si", "Si", "C", "C", "C", "C", "C", "C", "C", "C", "C", "Si", "Si", "Si", "Si", "Si", "Si", "Si", "Si", "Si", "C", "C", "C", "C", "C", "C", "C", "C", "C", "Si", "Si", "Si", "Si", "Si", "Si", "Si", "Si", "Si", "C", "C", "C", "C", "C", "C", "C", "C", "C", "Si", "Si", "Si", "Si", "Si", "Si", "Si", "Si", "Si", "C", "C", "C", "C", "C", "C", "C", "C", "C", "Si", "Si", "Si", "Si", "Si", "Si", "Si", "Si", "Si", "C", "C", "C", "C", "C", "C", "C", "C", "C", "Si", "Si", "Si", "Si", "Si", "Si", "Si", "Si", "Si", "C", "C", "C", "C", "C", "C", "C", "C", "C", "Si", "Si", "Si", "Si", "Si", "Si", "Si", "Si", "Si", "C", "C", "C", "C", "C", "C", "C", "C", "C", "Si", "Si", "Si", "Si", "Si", "Si", "Si", "Si", "Si", "C", "C", "C", "C", "C", "C", "C", "C", "Si", "Si", "Si", "C", "Si", "Si", "Si", "Si", "Si", "Si", "Os", "Ti", "Ti", "Ti", "Ti", "Os", "Os", "Os", "Os", "Ti", "Ti", "Ti", "Ti", "Os", "Os", "Os", "Os", "Ti", "Ti", "Ti", "Ti", "Os", "Os", "Os", "Os", "Ti", "Ti", "Ti", "Ti", "Os", "Os", "Os", "Os", "Ti", "Ti", "Ti", "Ti", "Os", "Os", "Os", "Os", "Ti", "Ti", "Ti", "Ti"], "cartesian_positions_angstrom": [[1.52, 0.893, -15.632], [-0.83, 4.862, -15.586], [6.133, 0.941, -15.596], [3.82, 4.892, -15.587], [-0.766, 7.543, -14.91], [3.811, 7.543, -14.759], [1.521, 3.576, -14.759], [6.116, 3.564, -14.721], [1.48, 6.243, -13.992], [3.697, 2.18, -13.906], [-3.116, 6.36, -13.902], [-0.599, 2.12, -13.854], [-0.658, 4.956, -13.086], [6.143, 0.748, -13.088], [3.689, 4.969, -13.048], [0.372, 0.162, -12.457], [1.584, 2.256, -12.458], [3.059, 0.005, -12.418], [7.345, 2.858, -12.07], [4.932, 2.843, -12.066], [6.15, 4.953, -12.065], [1.497, 6.236, -11.587], [3.066, 5.329, -10.523], [0.035, 0.011, -10.492], [1.543, 2.624, -10.492], [6.147, 0.002, -10.48], [-0.008, 5.326, -10.479], [3.053, 0.01, -10.354], [7.678, 2.667, -10.263], [4.612, 2.669, -10.254], [6.143, 5.321, -10.254], [3.147, 7.137, -9.818], [1.541, 4.357, -9.818], [0.016, 1.764, -9.805], [3.057, 1.767, -9.766], [-3.08, 7.119, -9.766], [-0.061, 7.135, -9.753], [4.572, 4.46, -9.721], [6.147, 1.742, -9.713], [-1.515, 4.456, -9.713], [3.085, 7.104, -7.919], [1.539, 4.427, -7.919], [0.01, 1.767, -7.9], [0.002, 7.1, -7.877], [3.065, 1.776, -7.871], [-3.084, 7.108, -7.871], [4.592, 4.45, -7.848], [6.15, 1.756, -7.845], [-1.524, 4.447, -7.845], [1.545, 6.209, -7.276], [7.699, 0.884, -7.246], [0.006, 3.541, -7.246], [6.148, 3.551, -7.237], [1.536, 0.887, -7.236], [4.613, 6.22, -7.234], [3.069, 3.546, -7.234], [-1.543, 6.22, -7.23], [4.605, 0.887, -7.23], [1.542, 6.212, -5.373], [4.61, 0.886, -5.344], [3.072, 3.55, -5.346], [4.612, 6.219, -5.346], [7.695, 0.884, -5.354], [6.15, 3.552, -5.348], [-1.539, 6.219, -5.344], [1.537, 0.888, -5.346], [0.005, 3.548, -5.354], [3.075, 7.102, -4.724], [6.153, 1.774, -4.725], [4.612, 4.44, -4.723], [-3.077, 7.105, -4.719], [0.002, 1.774, -4.721], [-1.536, 4.438, -4.725], [0.002, 7.101, -4.725], [3.073, 1.774, -4.719], [1.538, 4.44, -4.724], [3.076, 7.103, -2.836], [6.152, 1.776, -2.836], [4.614, 4.44, -2.836], [-3.076, 7.103, -2.836], [0.0, 1.776, -2.836], [-1.538, 4.44, -2.836], [0.0, 7.103, -2.836], [3.076, 1.776, -2.836], [1.538, 4.44, -2.836], [0.0, 0.0, -2.205], [7.69, 2.664, -2.205], [6.152, 5.327, -2.205], [-1.538, 7.991, -2.205], [1.538, 2.664, -2.205], [0.0, 5.327, -2.205], [1.538, 7.991, -2.205], [4.614, 2.664, -2.205], [3.076, 5.327, -2.205], [0.0, 0.0, -0.312], [7.69, 2.664, -0.312], [6.152, 5.327, -0.312], [-1.538, 7.991, -0.312], [1.538, 2.664, -0.312], [0.0, 5.327, -0.312], [1.538, 7.991, -0.312], [4.614, 2.664, -0.312], [3.076, 5.327, -0.312], [3.076, 7.103, 0.312], [6.152, 1.776, 0.312], [4.614, 4.44, 0.312], [-3.076, 7.103, 0.312], [0.0, 1.776, 0.312], [-1.538, 4.44, 0.312], [0.0, 7.103, 0.312], [3.076, 1.776, 0.312], [1.538, 4.44, 0.312], [3.076, 7.103, 2.199], [6.152, 1.776, 2.199], [4.614, 4.44, 2.199], [-3.076, 7.103, 2.199], [0.0, 1.776, 2.199], [-1.538, 4.44, 2.199], [0.0, 7.103, 2.199], [3.076, 1.776, 2.199], [1.538, 4.44, 2.199], [1.538, 6.215, 2.83], [4.614, 0.888, 2.83], [3.076, 3.552, 2.83], [4.614, 6.215, 2.83], [7.69, 0.888, 2.83], [6.152, 3.552, 2.83], [-1.538, 6.215, 2.83], [1.538, 0.888, 2.83], [0.0, 3.552, 2.83], [1.532, 6.213, 4.738], [4.614, 0.879, 4.741], [3.067, 3.558, 4.74], [4.614, 6.225, 4.715], [7.696, 0.886, 4.715], [6.161, 3.558, 4.741], [-1.531, 6.213, 4.738], [1.532, 0.886, 4.715], [0.001, 3.561, 4.738], [3.07, 7.102, 5.33], [6.167, 1.768, 5.328], [4.614, 4.459, 5.328], [-3.07, 7.102, 5.33], [0.0, 1.784, 5.33], [-1.525, 4.448, 5.383], [0.0, 7.09, 5.382], [3.061, 1.769, 5.328], [1.526, 4.448, 5.382], [-3.069, 7.102, 7.213], [3.071, 7.102, 7.213], [0.001, 1.785, 7.214], [3.048, 1.762, 7.214], [6.18, 1.761, 7.215], [4.614, 4.473, 7.214], [0.001, 7.079, 7.318], [-1.515, 4.455, 7.318], [1.516, 4.455, 7.317], [4.614, 2.665, 7.686], [4.615, 7.994, 7.79], [-1.55, 7.969, 7.877], [3.062, 5.352, 7.877], [-3.062, 5.352, 7.877], [1.512, 2.667, 7.878], [-1.511, 2.667, 7.878], [1.551, 7.969, 7.878], [0.0, 5.33, 8.072], [4.612, 2.664, 9.497], [-4.612, 7.994, 9.624], [3.068, 5.37, 9.805], [-3.068, 5.37, 9.806], [-1.569, 7.963, 9.806], [1.498, 2.653, 9.808], [1.568, 7.964, 9.808], [-1.5, 2.653, 9.809], [4.614, 4.412, 10.104], [3.098, 1.79, 10.107], [6.126, 1.791, 10.106], [0.0, 5.328, 10.133], [3.182, 7.166, 10.475], [-0.0, 1.656, 10.479], [-3.18, 7.166, 10.478], [1.696, 4.352, 10.665], [0.0, 7.286, 10.666], [-1.694, 4.352, 10.666], [4.615, 2.666, 11.768], [0.002, 5.332, 12.395], [4.618, 5.26, 12.448], [6.861, 1.383, 12.456], [2.378, 1.384, 12.462], [0.004, 0.01, 12.794], [2.262, 4.031, 13.15], [-2.254, 4.032, 13.148], [0.002, 7.941, 13.151], [2.271, 6.647, 13.93], [-2.267, 6.648, 13.922], [0.003, 2.713, 13.927], [4.617, 2.672, 14.184], [4.617, 5.352, 14.857], [6.937, 1.333, 14.863], [2.297, 1.332, 14.869], [-0.0, 5.332, 14.894], [-4.614, 8.0, 15.611], [-2.276, 4.02, 15.737], [0.001, 7.966, 15.744], [2.279, 4.021, 15.744], [-2.315, 6.675, 16.537], [0.003, 2.658, 16.538], [2.319, 6.673, 16.529], [4.614, 2.669, 16.645], [6.936, 1.327, 17.438], [4.613, 5.355, 17.423], [2.29, 1.332, 17.443], [0.002, 5.338, 17.435], [-4.61, 7.999, 18.247], [-2.3, 4.004, 18.27], [-0.001, 7.994, 18.292], [2.304, 4.003, 18.284], [4.604, 2.659, 19.142], [2.305, 6.668, 19.156], [0.006, 2.668, 19.122], [-2.301, 6.683, 19.121], [6.921, 1.349, 19.986], [4.633, 5.328, 19.953], [2.303, 1.339, 20.03], [-0.01, 5.332, 19.993], [2.29, 4.024, 20.828], [0.033, 7.978, 20.859], [-2.288, 3.996, 20.782], [-4.637, 8.005, 20.818]]}, "structure_relaxed_in_r2scan": {"lattice_angstrom": [[9.227, 0.0, 0.0], [-4.614, 7.991, 0.0], [5.403, -2.231, 37.355]], "species": ["Os", "Os", "Os", "Os", "Ti", "Ti", "Ti", "Ti", "Os", "Os", "Os", "Os", "Ti", "Ti", "Ti", "Si", "Si", "Ti", "Si", "Si", "Si", "Ti", "C", "C", "C", "C", "C", "C", "C", "C", "C", "Si", "Si", "Si", "Si", "Si", "Si", "Si", "Si", "Si", "C", "C", "C", "C", "C", "C", "C", "C", "C", "Si", "Si", "Si", "Si", "Si", "Si", "Si", "Si", "Si", "C", "C", "C", "C", "C", "C", "C", "C", "C", "Si", "Si", "Si", "Si", "Si", "Si", "Si", "Si", "Si", "C", "C", "C", "C", "C", "C", "C", "C", "C", "Si", "Si", "Si", "Si", "Si", "Si", "Si", "Si", "Si", "C", "C", "C", "C", "C", "C", "C", "C", "C", "Si", "Si", "Si", "Si", "Si", "Si", "Si", "Si", "Si", "C", "C", "C", "C", "C", "C", "C", "C", "C", "Si", "Si", "Si", "Si", "Si", "Si", "Si", "Si", "Si", "C", "C", "C", "C", "C", "C", "C", "C", "C", "Si", "Si", "Si", "Si", "Si", "Si", "Si", "Si", "Si", "C", "C", "C", "C", "C", "C", "C", "C", "C", "Si", "Si", "Si", "Si", "Si", "Si", "Si", "Si", "Si", "C", "C", "C", "C", "C", "C", "C", "C", "Si", "Si", "Si", "C", "Si", "Si", "Si", "Si", "Si", "Si", "Os", "Ti", "Ti", "Ti", "Ti", "Os", "Os", "Os", "Os", "Ti", "Ti", "Ti", "Ti", "Os", "Os", "Os", "Os", "Ti", "Ti", "Ti", "Ti", "Os", "Os", "Os", "Os", "Ti", "Ti", "Ti", "Ti", "Os", "Os", "Os", "Os", "Ti", "Ti", "Ti", "Ti", "Os", "Os", "Os", "Os", "Ti", "Ti", "Ti", "Ti"], "cartesian_positions_angstrom": [[1.526, 0.896, -15.629], [-0.804, 4.877, -15.59], [6.14, 0.917, -15.614], [3.805, 4.906, -15.595], [-0.767, 7.552, -14.918], [3.822, 7.549, -14.797], [1.527, 3.569, -14.796], [6.117, 3.564, -14.747], [1.496, 6.236, -13.983], [3.697, 2.134, -13.904], [-3.07, 6.391, -13.894], [-0.597, 2.124, -13.858], [-0.641, 4.955, -13.098], [6.152, 0.741, -13.105], [3.678, 4.977, -13.076], [0.347, 0.176, -12.468], [1.562, 2.277, -12.469], [3.014, 0.037, -12.469], [7.35, 2.856, -12.074], [4.924, 2.839, -12.076], [6.151, 4.967, -12.073], [1.517, 6.231, -11.579], [3.074, 5.33, -10.503], [0.03, 0.015, -10.5], [1.541, 2.633, -10.5], [6.146, 0.009, -10.477], [-0.009, 5.33, -10.477], [3.059, 0.011, -10.367], [7.678, 2.672, -10.257], [4.614, 2.674, -10.252], [6.144, 5.322, -10.25], [3.146, 7.147, -9.816], [1.536, 4.359, -9.817], [0.016, 1.768, -9.806], [3.058, 1.766, -9.777], [-3.075, 7.125, -9.777], [-0.063, 7.141, -9.762], [4.581, 4.458, -9.72], [6.147, 1.752, -9.717], [-1.518, 4.458, -9.717], [3.085, 7.108, -7.913], [1.54, 4.429, -7.913], [0.011, 1.771, -7.895], [0.003, 7.103, -7.878], [3.064, 1.779, -7.872], [-3.083, 7.11, -7.872], [4.594, 4.452, -7.842], [6.151, 1.758, -7.841], [-1.524, 4.449, -7.842], [1.544, 6.211, -7.277], [7.7, 0.888, -7.248], [0.005, 3.545, -7.247], [6.149, 3.553, -7.241], [1.537, 0.888, -7.24], [4.616, 6.223, -7.237], [3.072, 3.547, -7.237], [-1.542, 6.222, -7.236], [4.606, 0.891, -7.236], [1.541, 6.214, -5.37], [4.611, 0.886, -5.344], [3.072, 3.549, -5.345], [4.614, 6.22, -5.345], [7.695, 0.883, -5.351], [6.15, 3.552, -5.347], [-1.538, 6.219, -5.344], [1.537, 0.888, -5.345], [0.007, 3.549, -5.351], [3.076, 7.101, -4.726], [6.153, 1.775, -4.727], [4.611, 4.441, -4.726], [-3.075, 7.106, -4.722], [0.002, 1.775, -4.723], [-1.536, 4.439, -4.727], [0.001, 7.103, -4.727], [3.073, 1.774, -4.722], [1.54, 4.44, -4.726], [3.076, 7.103, -2.836], [6.152, 1.776, -2.836], [4.614, 4.44, -2.836], [-3.076, 7.103, -2.836], [0.0, 1.776, -2.836], [-1.538, 4.44, -2.836], [0.0, 7.103, -2.836], [3.076, 1.776, -2.836], [1.538, 4.44, -2.836], [0.0, 0.0, -2.205], [7.69, 2.664, -2.205], [6.152, 5.327, -2.205], [-1.538, 7.991, -2.205], [1.538, 2.664, -2.205], [0.0, 5.327, -2.205], [1.538, 7.991, -2.205], [4.614, 2.664, -2.205], [3.076, 5.327, -2.205], [0.0, 0.0, -0.312], [7.69, 2.664, -0.312], [6.152, 5.327, -0.312], [-1.538, 7.991, -0.312], [1.538, 2.664, -0.312], [0.0, 5.327, -0.312], [1.538, 7.991, -0.312], [4.614, 2.664, -0.312], [3.076, 5.327, -0.312], [3.076, 7.103, 0.312], [6.152, 1.776, 0.312], [4.614, 4.44, 0.312], [-3.076, 7.103, 0.312], [0.0, 1.776, 0.312], [-1.538, 4.44, 0.312], [0.0, 7.103, 0.312], [3.076, 1.776, 0.312], [1.538, 4.44, 0.312], [3.076, 7.103, 2.199], [6.152, 1.776, 2.199], [4.614, 4.44, 2.199], [-3.076, 7.103, 2.199], [0.0, 1.776, 2.199], [-1.538, 4.44, 2.199], [0.0, 7.103, 2.199], [3.076, 1.776, 2.199], [1.538, 4.44, 2.199], [1.538, 6.215, 2.83], [4.614, 0.888, 2.83], [3.076, 3.552, 2.83], [4.614, 6.215, 2.83], [7.69, 0.888, 2.83], [6.152, 3.552, 2.83], [-1.538, 6.215, 2.83], [1.538, 0.888, 2.83], [0.0, 3.552, 2.83], [1.532, 6.211, 4.734], [4.614, 0.88, 4.735], [3.069, 3.556, 4.734], [4.614, 6.225, 4.707], [7.699, 0.882, 4.707], [6.159, 3.555, 4.735], [-1.53, 6.211, 4.734], [1.53, 0.882, 4.707], [0.0, 3.559, 4.734], [3.071, 7.1, 5.338], [6.173, 1.763, 5.33], [4.614, 4.464, 5.33], [-3.07, 7.1, 5.337], [0.001, 1.782, 5.338], [-1.528, 4.445, 5.388], [0.001, 7.091, 5.387], [3.055, 1.764, 5.33], [1.528, 4.445, 5.387], [-3.07, 7.099, 7.214], [3.071, 7.1, 7.215], [-0.0, 1.782, 7.214], [3.04, 1.754, 7.201], [6.188, 1.754, 7.201], [4.614, 4.481, 7.201], [-0.0, 7.082, 7.318], [-1.519, 4.45, 7.318], [1.52, 4.449, 7.317], [4.614, 2.663, 7.64], [4.614, 7.991, 7.803], [-1.554, 7.971, 7.898], [3.066, 5.35, 7.896], [-3.067, 5.35, 7.897], [1.513, 2.66, 7.896], [-1.514, 2.66, 7.896], [1.553, 7.971, 7.897], [0.0, 5.328, 8.063], [4.612, 2.663, 9.426], [-4.614, 7.992, 9.621], [3.073, 5.358, 9.818], [-3.074, 5.359, 9.82], [-1.565, 7.973, 9.82], [1.509, 2.649, 9.818], [1.565, 7.974, 9.819], [-1.511, 2.648, 9.818], [4.613, 4.358, 10.155], [3.144, 1.815, 10.157], [6.081, 1.816, 10.157], [-0.001, 5.328, 10.132], [3.194, 7.17, 10.51], [0.0, 1.641, 10.51], [-3.194, 7.171, 10.51], [1.688, 4.352, 10.664], [0.0, 7.279, 10.666], [-1.689, 4.351, 10.665], [4.614, 2.661, 11.937], [0.003, 5.327, 12.39], [4.62, 5.248, 12.467], [6.855, 1.366, 12.471], [2.376, 1.365, 12.473], [0.005, -0.002, 12.764], [2.244, 4.028, 13.169], [-2.242, 4.031, 13.165], [-0.001, 7.915, 13.169], [2.264, 6.631, 13.952], [-2.258, 6.633, 13.942], [0.004, 2.713, 13.941], [4.613, 2.663, 14.231], [4.615, 5.371, 14.879], [6.958, 1.312, 14.882], [2.274, 1.312, 14.891], [0.0, 5.326, 14.873], [-4.612, 7.994, 15.639], [-2.28, 4.006, 15.769], [0.0, 7.966, 15.782], [2.283, 4.007, 15.775], [-2.31, 6.663, 16.542], [0.001, 2.658, 16.544], [2.309, 6.665, 16.539], [4.615, 2.661, 16.702], [6.933, 1.321, 17.46], [4.607, 5.348, 17.437], [2.288, 1.327, 17.466], [0.003, 5.332, 17.455], [-4.615, 7.994, 18.257], [-2.302, 3.999, 18.294], [-0.004, 7.988, 18.323], [2.298, 4.0, 18.312], [4.596, 2.654, 19.188], [2.3, 6.662, 19.199], [0.007, 2.664, 19.159], [-2.305, 6.677, 19.151], [6.921, 1.335, 20.018], [4.624, 5.331, 19.987], [2.293, 1.334, 20.074], [-0.007, 5.329, 20.021], [2.281, 4.019, 20.869], [0.019, 7.977, 20.893], [-2.295, 3.995, 20.801], [-4.642, 8.002, 20.847]]}}], "notes_on_the_results": {"notes": ["the chemical potentials given are in the middle of the range that the two crystals allow; the search could add or remove atoms at those, as if from a reservoir, and the interface energy includes what that gained; had the two crystals been their only source, with pure elements left over, the same cells would give about 2.9 J/m², or less if those elements reacted in turn"]}, "run_times": ["structure search with the learned potential PET-MAD, 2 runs (173 to 229 atoms): 865 to 992 s each on 16 vCPUs (AMD EPYC).", "r²SCAN relaxation in our DFT code (229 atoms): 343 s on 16 vCPUs (AMD EPYC).", "r²SCAN single point in our DFT code (229 atoms): 1,246 s on 16 vCPUs (AMD EPYC)."]}